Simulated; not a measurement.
{"formula": "BaIrPdGa2", "space_group": "P4/nmm", "property": "Mössbauer parameters", "of": {"nucleus": "193Ir"}, "method": {"name": "r²SCAN", "program": "dft", "known_error": "These runs use's own PAW data, which differ from the ground state's."}, "notes": ["Spin–orbit coupling is left out, which can move the gradients at and beside Ir. In our tests it moved some heavy elements' by next to nothing, and Bi's in Bi₂Se₃ by over half."], "structure": {"origin_choice": 2, "cell": {"a": 4.511, "c": 10.118}, "sites": [["Ba", "2c", 0.25, 0.25, 0.246], ["Ir", "2c", 0.25, 0.25, 0.6212], ["Pd", "2a", 0.75, 0.25, 0], ["Ga", "2b", 0.75, 0.25, 0.5], ["Ga", "2c", 0.25, 0.25, 0.8757]], "relaxed_in": "r²SCAN", "starting_structure": "a calculated one from the Open Quantum Materials Database"}, "values": {"sites": {"Ir": {"isomer_shift_mm_per_s": 0.87, "quadrupole_splitting_mm_per_s": -1.88, "Vzz_1e21_V_per_m2": -12.2, "asymmetry": 0, "Vzz_axis": "along c (towards a neighbouring Ga)"}}}, "ground_state": {"method": "r²SCAN", "program": "dft", "energy_above_hull_meV_per_atom": 75, "magnetic_order": "none"}, "notes_on_the_results": {"notes": ["The parameters are for atoms at rest. Velocities are for the γ ray of 73 keV. The splitting has the sign of eQVzz, for the ground level's tabulated quadrupole moment Q of +751 mb (Stone, IAEA, INDC(NDS)-0833, 2021).", "By Löwdin's projections in the DFT code, Ir's d orbitals hold 8.20 electrons, and dxy + dx²−y² − (dxz + dyz)/2 − dz² is −0.01, with z along the axis of Vzz. These counts move charge from anions to cations, so they compare only between sites with like neighbours, and to about 0.03 electron. A positive imbalance makes Vzz more positive, but uneven p orbitals, which aren't counted, often outweigh it.", "The isomer shift is against Ir metal, from the density at the nucleus by a straight line that is fitted to the measured shifts of 7 sites. So few sites make the known error itself unsure, and five of them are complex ions, which we calculated in salts of our own choice."]}, "run_times": {"this_property": ["r²SCAN single point with electric field gradients (10 atoms, 1,960 k-points): 67 s on 4 vCPUs (Intel Xeon).", "r²SCAN single point with electric field gradients on a coarser k-mesh as a check (10 atoms, 968 k-points): 24 s on 4 vCPUs (Intel Xeon).", "r²SCAN single point (10 atoms, 432 k-points): 36 s on 4 vCPUs (Intel Xeon).", "Together these used 8.5 vCPU-minutes."]}}